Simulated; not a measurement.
{"formula": "HfNbB2", "space_group": "Amm2", "property": "relaxed structure and formation energy", "method": {"name": "r²SCAN", "program": "dft", "known_error": "On alloys and other crystals with few anions or none in our tests, it missed measured formation enthalpies by 0.05 eV per atom and volumes by 1.5% on average. Its competing phases and elements may have used any of our builds. Put on one zero, their energies agreed within 0.13 meV per atom in nine of ten, but about one magnetic run in fifty ended in another state."}, "notes": ["A learned potential took the relaxation's first steps, and DFT finished it. No distortion of lower symmetry was looked for, except any that an order of spins or orbitals brings, so the crystal may be unstable against one.", "The values with spin–orbit coupling rest on a further run, with no atom moved. All the others leave it out.", "The hull is built from a list of measured and predicted phases of these elements, in the same method. Most of those were relaxed by a learned potential and then loosely by DFT, which in a few left the potential's cell as it was.", "In our tests the cohesive energies of 22 transition metals missed by 0.4 eV per atom on average, and a compound carries its elements' errors in proportion.", "The states at the Fermi level are averaged over about 0.1 eV.", "A label such as B1 counts that element's sites, in the structure's order.", "The formation energy is relative to hcp Hf, bcc Nb and α-rhombohedral B.", "Our list of phases has no other structure of this formula, so none was compared.", "The relaxed crystal is itself among the listed phases, one from the Materials Project."], "structure": {"cell": {"a": 3.172, "b": 3.387, "c": 9.029}, "sites": [["Hf", "2a", 0, 0, 0], ["Nb", "2b", 0.5, 0, 0.2883], ["B", "2a", 0, 0, 0.7062], ["B", "2b", 0.5, 0, 0.5964]], "relaxed_in": "r²SCAN", "before_relaxation": {"source": "a calculated one from the Materials Project", "space_group": "Amm2", "cell": {"a": 3.176, "b": 3.392, "c": 9.032}, "sites": [["Hf", "2a", 0, 0, 0], ["Nb", "2b", 0.5, 0, 0.2887], ["B", "2a", 0, 0, 0.7054], ["B", "2b", 0.5, 0, 0.5959]]}}, "values": {"formation_energy_eV_per_atom": -0.824, "energy_above_hull_meV_per_atom": 8, "cohesive_energy_eV_per_atom": 7.12, "band_gap_eV": 0.0, "states_at_fermi_level_per_eV_per_atom": 0.33, "unenhanced_sommerfeld_coefficient_mJ_per_K2_per_mol_of_atoms": 0.78, "density_g_per_cm3": 10.03, "volume_Å3_per_atom": 12.12, "magnetic_order": "none", "formation_energy_with_spin_orbit_eV_per_atom": -0.826, "band_gap_with_spin_orbit_eV": 0.0, "states_at_fermi_level_with_spin_orbit_per_eV_per_atom": 0.33, "dimensions_of_bonding": 3, "is_polar": true, "nearest_neighbours_Å": {"B–B": 1.87, "Nb–B": 2.42, "Hf–B": 2.48}, "neighbours": {"Hf": "7 B (4 at 2.48, 2 at 2.52 and 1 at 2.65 Å), 6 Nb (4 at 3.01 and 2 at 3.05 Å) and 4 Hf (2 at 3.17 and 2 at 3.39 Å)", "Nb": "7 B (2 at 2.42, 4 at 2.44 and 1 at 2.78 Å), 6 Hf (4 at 3.01 and 2 at 3.05 Å) and 4 Nb (2 at 3.17 and 2 at 3.39 Å)", "B1": "2 B at 1.87 Å (116° apart), 4 Nb at 2.44 Å and 3 Hf (2 at 2.52 and 1 at 2.65 Å)", "B2": "2 B at 1.87 Å (116° apart), 3 Nb (2 at 2.42 and 1 at 2.78 Å) and 4 Hf at 2.48 Å"}, "lowest_mixture_of_other_formulas": [{"formula": "HfB2", "space_group": "P6/mmm", "share_of_atoms": 0.5, "formation_energy_eV_per_atom": -1.07, "structure_is_from": "the Materials Project"}, {"formula": "Nb3B2", "space_group": "P4/mbm", "share_of_atoms": 0.417, "formation_energy_eV_per_atom": -0.713, "structure_is_from": "the Materials Project"}, {"formula": "Hf", "share_of_atoms": 0.083}], "energy_above_that_mixture_meV_per_atom": 8}, "notes_on_the_results": {"notes": ["No lower state came from starting with parallel or opposed spins."]}, "run_times": {"relaxation_and_ground_state": ["The learned potential PET-MAD, first guess at the structure, which DFT may not use (4 atoms): 12 s on 4 vCPUs (Intel Xeon).", "r²SCAN single point, 11 runs: from 6 s (4 atoms, 756 k-points, light settings) to 69 s (8 atoms, 336 k-points, spin-polarised, light settings) on 4 vCPUs, summing to 4.2 min.", "r²SCAN relaxation (4 atoms, 864 k-points, 6 steps): 18 s on 4 vCPUs (AMD EPYC).", "r²SCAN relaxation (4 atoms, 4,500 k-points, 6 steps): 15 s on 16 vCPUs (AMD EPYC).", "r²SCAN single point with band energies (4 atoms, 864 k-points, bands at 681 k-points): 17 s on 4 vCPUs (Intel Xeon 6975P-C).", "r²SCAN single point with density of states (4 atoms, 3,600 k-points): 54 s on 4 vCPUs (Intel Xeon Platinum 8124M).", "r²SCAN+SOC single point with density of states (4 atoms, 3,600 k-points): 18 s on 16 vCPUs (AMD EPYC).", "Together these used 32 vCPU-minutes."]}}